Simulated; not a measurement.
{"formula": "Li4HfTiO6", "space_group": "C2", "property": "refractive index and optical absorption", "method": {"name": "r²SCAN by independent particles, moved to HSE06's gap, without excitons, local fields, phonons or spin–orbit coupling", "program": "dft", "known_error": "In our tests on 54 crystals with direct gaps over 1.2 eV, it missed the refractive index measured below the gap by 3% on average, while Abbe numbers were about a quarter too high, and absorption near the edge was often only half the measured."}, "notes": ["The onsets share the error of HSE06's gap. In our tests on 35 oxides of early transition metals to which it gave over 4 eV, HSE06's gap was always wider than the measured one, mostly an edge of absorption, by 1.0 eV on average.", "Coordinates of k are in the reciprocal axes of the conventional cell.", "The remaining notes are on the crystal's structure and ground state.", "In a wide-gap oxide of Ti, V, Nb, Ta, Mo or W, the gap in r²SCAN is typically 0 to 15% below the measured edge of absorption, by our tests."], "structure": {"cell": {"a": 5.21, "b": 9.036, "c": 5.128, "beta": 109.54}, "sites": [["Li", "2a", 0, 0, 0], ["Li", "2a", 0, 0.3146, 0], ["Li", "2a", 0, 0.6297, 0], ["Li", "2b", 0, 0.1504, 0.5], ["Hf", "2b", 0, 0.8169, 0.5], ["Ti", "2b", 0, 0.4819, 0.5], ["O", "4c", 0.2225, 0.645, 0.7353], ["O", "4c", 0.2371, 0.4781, 0.271], ["O", "4c", 0.2409, 0.3333, 0.7295]], "relaxed_in": "r²SCAN", "starting_structure": "a calculated one from the Open Quantum Materials Database"}, "values": {"refractive_index_at_long_wavelengths": 1.96, "electronic_permittivity": 3.84, "refractive_index_at_589_nm": 2.0, "refractive_index_at_589_nm_by_polarisation": {"perpendicular to the ab plane": 1.94, "along b": 2.03, "along a": 2.04}, "birefringence_at_long_wavelengths": 0.089, "birefringence_at_589_nm": 0.098, "abbe_number": 34, "onset_of_direct_absorption_at_1_per_μm_eV": 5.31, "onset_above_band_gap_eV": 0.24, "onset_of_direct_absorption_at_10_per_μm_eV": 5.45, "direct_absorption_at_589_nm_per_μm": 0, "efficiency_of_an_ideal_solar_cell_0.5_μm_thick_by_direct_absorption_percent": 0.0}, "ground_state": {"method": "r²SCAN", "program": "dft", "energy_above_hull_meV_per_atom": 21, "magnetic_order": "none"}, "notes_on_the_results": {"notes": ["Every transition is moved up by 1.22 eV, which makes the least direct gap 5.15 eV, as in HSE06. The band gap in HSE06 is 5.07 eV, and without phonons nothing is absorbed between the two.", "The transition across r²SCAN's least direct gap, at the zone-boundary point k = (0, 1, 0), is weak: its Kane energy 2|p|²/m is 0.09 eV, as a mean over polarisations. The first transition at that point whose mean Kane energy is 1 eV or more lies 1.00 eV higher.", "Some polarisation reaches 1 per μm at 5.24 eV, and at 5.35 eV all of them do, a spread of 0.11 eV. The first polarisation lies at 45° from a and the last at 19° from a, 64° apart.", "Up to 12 eV, the mean ε₂, smoothed by 0.1 eV, has peaks of 4.9 at 6.2 eV and 6.5 at 8.8 eV."]}, "run_times": {"this_property": ["HSE06 single point with band energies (12 atoms, 48 k-points, bands at 6 k-points): 20 s on 16 vCPUs (Intel Xeon).", "r²SCAN single point with independent-particle optics (12 atoms, 135 k-points, 82 bands, k·p interpolation between the k-points): 55 s on 4 vCPUs (Intel Xeon).", "r²SCAN single point with independent-particle optics (12 atoms, 135 k-points, 1 k-point for the optics, 29 empty bands): 32 s on 4 vCPUs (Intel Xeon).", "Together these used 11 vCPU-minutes."]}}